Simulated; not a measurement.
{"formula": "SrAsO3", "space_group": "P1", "property": "lattice thermal conductivity", "of": {"temperature_K": 300}, "method": {"name": "the phonons' Boltzmann equation with three-phonon, four-phonon and isotope scattering, and wave-like tunnelling between branches, on forces from r²SCAN", "program": "The DFT code, phono3py 4.13 and FourPhonon 1.3, with our own scripts for the force constants", "known_error": "In our test of r²SCAN near 300 K on 7 crystals with such strongly damped phonons, it was typically a factor of 1.4 from the measured value, and mostly too low."}, "notes": ["The crystal is taken as perfectly ordered, and any mixing of its elements on one kind of site, as in a solid solution, would usually lower the conductivity, and greatly if their masses differ widely.", "The conductivity is a mean over directions, for the perfect lattice as it is at 0 K, whether or not that survives to this temperature.", "The force constants were fitted to the forces in 296 randomly displaced supercells, with Born charges found by perturbation theory with r²SCAN.", "The strongest bonds set the cubic forces' share, which says little of a loosely held atom.", "The carriers' medians are weighted by the heat that each mode carries, and that of the free path needn't be the product of the other two. These medians follow whichever modes still carry the heat, so more scattering can raise them.", "Branches are counted from the lowest at each wavevector.", "The phonons' mesh has 891 wavevectors, and a listed mode's share of the heat is that of all its equivalent wavevectors together. The modes nearest Γ also stand for the longer waves that the mesh misses, so their shares, and those of the lowest frequencies, depend on the mesh. The four-phonon rates are sampled at random, so the lifetime and share of a mode that is scattered mostly that way can be far off.", "Tunnelling between branches is in the conductivity, and is left out of the shares of the heat and of the medians.", "An element's sites are numbered in the order in which the structure lists them.", "Wavevectors q are in the reciprocal axes of the conventional cell.", "The remaining notes are on the crystal's structure and ground state.", "The gap in r²SCAN is typically 20 to 30% too narrow, by our tests."], "caution": "Some of these results are doubtful; see the notes after them.", "values": {"conductivity_W_per_m_K": 1.2, "conductivity_by_axis_W_per_m_K": {"a": 1.0, "b": 1.0, "c": 1.5}, "principal_conductivities_W_per_m_K": [0.96, 1.0, 1.6], "isotopically_pure_conductivity_W_per_m_K": 1.2, "conductivity_in_100_nm_grains_W_per_m_K": 1.0, "conductivity_by_axis_within_one_100_nm_grain_W_per_m_K": {"a": 0.91, "b": 0.9, "c": 1.3}, "frequency_below_which_heat_is_carried_in_100_nm_grains_cm-1": {"50%": 44, "90%": 188}, "percent_of_heat_by_the_lowest_three_branches_in_100_nm_grains": 71, "lattice_thermal_diffusivity_mm2_per_s": 0.61, "isochoric_heat_capacity_MJ_per_m3_K": 1.93, "heat_carriers": {"median_free_path_nm": 10, "median_speed_km_per_s": 2.2, "median_lifetime_ps": 4.1, "percent_of_heat_capacity_that_carries_half_the_heat": 0.72}, "frequency_below_which_heat_is_carried_cm-1": {"50%": 38, "90%": 160}, "percent_of_heat_by_frequency_cm-1": {"0 to 50": 62, "50 to 100": 20, "100 to 150": 7, "150 to 200": 3, "200 to 250": 1, "250 to 300": 1, "300 to 350": 2, "over 350": 5}, "percent_of_heat_by_branch": {"1": 25, "2": 29, "3": 22, "4": 4, "5": 3, "6": 2, "7 to 30": 16}, "modes_that_carry_the_most_heat": [{"branch": 3, "at": "q = (0, 0, 1/9)", "equivalent_wavevectors": 2, "frequency_cm-1": 33, "speed_km_per_s": 5.6, "lifetime_ps": 14, "percent_of_heat": 4.3}, {"branch": 2, "at": "q = (0, 0, 1/9)", "equivalent_wavevectors": 2, "frequency_cm-1": 16, "speed_km_per_s": 3.0, "lifetime_ps": 31, "percent_of_heat": 2.8}, {"branch": 1, "at": "q = (0, 0, 1/9)", "equivalent_wavevectors": 2, "frequency_cm-1": 13, "speed_km_per_s": 2.2, "lifetime_ps": 42, "percent_of_heat": 2.1}, {"branch": 2, "at": "q = (0, 1/9, 0)", "equivalent_wavevectors": 2, "frequency_cm-1": 20, "speed_km_per_s": 3.2, "lifetime_ps": 16, "percent_of_heat": 2.1}, {"branch": 3, "at": "q = (1/11, 0, 0)", "equivalent_wavevectors": 2, "frequency_cm-1": 28, "speed_km_per_s": 4.4, "lifetime_ps": 8.8, "percent_of_heat": 2.1}, {"branch": 3, "at": "q = (0, 1/9, −1/9)", "equivalent_wavevectors": 2, "frequency_cm-1": 37, "speed_km_per_s": 4.9, "lifetime_ps": 7.2, "percent_of_heat": 2.0}, {"branch": 1, "at": "q = (1/11, 1/9, −1/9)", "equivalent_wavevectors": 2, "frequency_cm-1": 16, "speed_km_per_s": 2.8, "lifetime_ps": 20, "percent_of_heat": 1.6}, {"branch": 3, "at": "q = (1/11, 0, −1/9)", "equivalent_wavevectors": 2, "frequency_cm-1": 33, "speed_km_per_s": 4.5, "lifetime_ps": 7.0, "percent_of_heat": 1.6}], "heat_capacity_weighted_anharmonic_linewidth_percent_of_frequency": 6.5, "that_linewidth_without_four_phonon_scattering_percent": 4.3, "cubic_forces_at_classical_thermal_displacements_percent_of_harmonic": 16, "four_phonon_percent_of_heat_carrying_phonons_scattering": 25, "tunnelling_percent_of_conductivity": 27}, "structure": {"cell": {"a": 4.743, "b": 5.634, "c": 6.887, "alpha": 106.59, "beta": 106.83, "gamma": 90.72}, "sites": [["Sr", "1a", 0, 0, 0], ["Sr", "1a", -0.1664, 0.3217, 0.5429], ["As", "1a", 0.3063, 0.8351, 0.5281], ["As", "1a", 0.469, 0.4865, 0.0975], ["O", "1a", 0.0909, 0.9819, 0.369], ["O", "1a", 0.142, 0.7362, 0.6798], ["O", "1a", 0.107, 0.4039, 0.9397], ["O", "1a", 0.3961, 0.5596, 0.3771], ["O", "1a", 0.6155, 0.0241, 0.6734], ["O", "1a", 0.5835, 0.2078, 0.1355]], "relaxed_in": "r²SCAN", "starting_structure": "a calculated one from the Open Quantum Materials Database"}, "ground_state": {"method": "r²SCAN", "program": "dft", "energy_above_hull_meV_per_atom": 68, "magnetic_order": "none"}, "notes_on_the_results": {"notes": ["The direction of the lowest principal value lies 29° from the normal to b and c.", "The conductivity would be 32% higher without four-phonon scattering, and unchanged in the relaxation-time approximation.", "Our own correction for the longest sound waves, which phono3py's mesh samples poorly, gives 11% of the conductivity.", "The grains' walls are taken to scatter every phonon. The conductivity in grains includes 0.31 W/(m K) of tunnelling, which was calculated again with the walls' scattering added to the modes' widths. The values by axis within one grain include tunnelling.", "Tunnelling isn't calculated again for the mean values without four-phonon scattering and with one isotope of each element, but is held at 0.31 W/(m K).", "By the fitted force constants, the lowest optical mode at Γ is 67 cm⁻¹, with 72% of its kinetic energy on Sr (49% on Sr2 and 22% on Sr1) and 21% on O; and the lowest mode of the waves that double the cell, at q = (1/2, 1/2, 0), is 30 cm⁻¹, with 59% of its kinetic energy on Sr (52% on Sr2), 28% on O (11% on O2) and 13% on As. Under 40 cm⁻¹ the fit can be off by tens of cm⁻¹, and can hide a weak instability. A mode can be low because its atoms are heavy, so these shares needn't show which atom is held most loosely.", "At 300 K its phonons are strongly damped. Heat then also shifts their frequencies, which is left out, and can change the value by a third or more.", "A separate calculation of its harmonic spectrum, by frozen waves, found no imaginary mode at its own wavevectors.", "The remaining notes are on the crystal's structure and ground state.", "The crystal's relaxation moved far from the starting structure."]}, "run_times": {"this_property": ["Drawing of randomly displaced supercells: 3 s on 4 vCPUs (AMD EPYC).", "r²SCAN single point, 276 runs: from 13 s (40 atoms, 4 k-points) to 40 s (50 atoms, 6 k-points) on 4 vCPUs (Intel Xeon), summing to 1.9 h.", "r²SCAN single point, 24 runs (50 atoms): from 7 s to 18 s (both of those: 2×2×2 k-mesh) on 16 vCPUs (Intel Xeon), summing to 4.7 min.", "r²SCAN DFPT permittivity and Born charges with their ground state (10 atoms, 60 k-points, further k-points of its own for the field's response): 17 s on 16 vCPUs (Intel Xeon).", "phono3py and FourPhonon, phonon Boltzmann transport with three-phonon scattering and randomly sampled four-phonon processes, after a fit of force constants to given forces (10 atoms, 891 three-phonon q-points): 15 min on 16 vCPUs (AMD EPYC).", "Together these used 13 vCPU-hours."]}}